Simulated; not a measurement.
{"formula": "MgZr2N", "space_group": "R3m", "property": "relaxed structure and formation energy", "method": {"name": "r²SCAN", "program": "dft", "known_error": "On compounds other than oxides and halides in our tests, it missed measured formation enthalpies by 0.06 eV per atom and volumes by 1.6% on average. Its competing phases and elements may have used any of our builds. Put on one zero, their energies agreed within 0.13 meV per atom in nine of ten, but about one magnetic run in fifty ended in another state."}, "notes": ["A learned potential took the relaxation's first steps, and DFT finished it. No distortion of lower symmetry was looked for, except any that an order of spins or orbitals brings, so the crystal may be unstable against one.", "The hull is built from a list of measured and predicted phases of these elements, in the same method. Most of those were relaxed by a learned potential and then loosely by DFT, which in a few left the potential's cell as it was.", "In our tests the cohesive energies of 22 transition metals missed by 0.4 eV per atom on average, and a compound carries its elements' errors in proportion.", "The states at the Fermi level are averaged over about 0.1 eV.", "A label such as Zr1 counts that element's sites, in the structure's order.", "The formation energy is relative to hcp Mg, ω-Zr (lower in r²SCAN than its usual form) and N₂ molecules.", "Our list of phases has no other structure of this formula, so none was compared."], "values": {"formation_energy_eV_per_atom": -0.961, "energy_above_hull_meV_per_atom": 74, "cohesive_energy_eV_per_atom": 5.43, "band_gap_eV": 0.0, "states_at_fermi_level_per_eV_per_atom": 0.56, "unenhanced_sommerfeld_coefficient_mJ_per_K2_per_mol_of_atoms": 1.33, "density_g_per_cm3": 5.05, "volume_Å3_per_atom": 18.16, "magnetic_order": "none", "dimensions_of_bonding": 3, "is_polar": true, "nearest_neighbours_Å": {"Zr–N": 2.25, "Mg–Zr": 3.25}, "neighbours": {"Mg": "6 Zr (3 at 3.25 and 3 at 3.27 Å) and 6 Mg at 3.30 Å [anticuboctahedron]", "Zr1": "3 N at 2.27 Å, 9 Zr (3 at 3.09 and 6 at 3.30 Å) and 3 Mg at 3.27 Å", "Zr2": "3 N at 2.25 Å, 9 Zr (3 at 3.09 and 6 at 3.30 Å) and 3 Mg at 3.25 Å", "N": "6 Zr (3 at 2.25 and 3 at 2.27 Å) [NZr₆ octahedron, angles 86 to 94°]"}, "lowest_mixture_of_other_formulas": [{"formula": "Zr2N", "space_group": "P4_2/mnm", "share_of_atoms": 0.75, "formation_energy_eV_per_atom": -1.38, "structure_is_from": "the Materials Project"}, {"formula": "Mg", "share_of_atoms": 0.25}], "energy_above_that_mixture_meV_per_atom": 74}, "structure": {"cell": {"a": 3.296, "c": 23.172}, "sites": [["Mg", "3a", 0, 0, 0], ["Zr", "3a", 0, 0, 0.2188], ["Zr", "3a", 0, 0, 0.4471], ["N", "3a", 0, 0, 0.8324]], "relaxed_in": "r²SCAN", "before_relaxation": {"source": "a calculated one from the Alexandria database", "space_group": "R3m", "cell": {"a": 3.307, "c": 23.266}, "sites": [["Mg", "3a", 0, 0, 0], ["Zr", "3a", 0, 0, 0.2192], ["Zr", "3a", 0, 0, 0.4469], ["N", "3a", 0, 0, 0.8325]]}}, "notes_on_the_results": {"notes": ["Through its 3 N, each Zr shares edges with 3 Zr, and corners with 9 Zr (Zr–N–Zr 93 to 179°). That count leaves out Mg.", "No lower state came from starting with parallel or opposed spins. The first, coarse run had moments, which died in the relaxation."]}, "run_times": {"relaxation_and_ground_state": ["The learned potential PET-MAD, first guess at the structure, which DFT may not use (4 atoms): 11 s on 4 vCPUs (AMD EPYC).", "r²SCAN single point, 8 runs: from 5 s (4 atoms, 121 k-points, spin-polarised) to 15 s (8 atoms, 256 k-points, spin-polarised, light settings) on 4 vCPUs (AMD EPYC), summing to 87 s.", "r²SCAN single point, 2 runs (8 atoms, 256 k-points, spin-polarised, light settings): 7 s each on 16 vCPUs (AMD EPYC).", "r²SCAN relaxation, 3 runs (4 atoms, 6 steps): from 11 s (675 k-points, spin-polarised) to 16 s (3,200 k-points) on 16 vCPUs (AMD EPYC), summing to 38 s.", "r²SCAN single point with band energies (4 atoms, 722 k-points, bands at 319 k-points): 22 s on 4 vCPUs (AMD EPYC).", "Together these used 22 vCPU-minutes."]}}